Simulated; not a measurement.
{"formula": "CaPa(PO4)2", "space_group": "P-1", "property": "band gap", "method": {"name": "HSE06, without phonons or spin–orbit coupling", "program": "dft", "known_error": "We have no test on such magnets, and in our tests on four magnetic dioxides of actinides HSE06 missed the measured gap by 0.3 eV on average."}, "notes": ["Spin–orbit coupling, which is left out, splits a partly filled f shell, and may change this gap markedly.", "Coordinates of k are in the reciprocal axes of the conventional cell.", "The remaining notes are on the crystal's structure and ground state.", "Few compounds of Pa have been made, so a missing competing phase is likelier than usual.", "A partly filled 5f shell has several states in r²SCAN, and a calculation can end in one that is up to 0.1 eV per atom above the lowest, with another gap and another ranking of the magnetic orders.", "r²SCAN puts the filled 5f levels of protactinium too high and the empty ones too low, so the real gap may be much wider than r²SCAN's, as it was by 1.5 to 2 eV in our tests of three dioxides.", "r²SCAN can choose the wrong magnetic order, or give one to a crystal that really has none."], "caution": "The crystal's structure or ground state is in some doubt; see the notes after the results.", "structure": {"cell": {"a": 6.367, "b": 6.643, "c": 6.902, "alpha": 89.03, "beta": 88.91, "gamma": 76.41}, "sites": [["Ca", "2i", 0.0862, 0.2137, 0.1486], ["Pa", "2i", 0.3871, 0.2781, 0.668], ["P", "2i", 0.1175, 0.6957, 0.3393], ["P", "2i", 0.3909, 0.8031, 0.8328], ["O", "2i", -0.0036, 0.3899, 0.8239], ["O", "2i", 0.0599, 0.2396, 0.5043], ["O", "2i", 0.1986, 0.9822, 0.8791], ["O", "2i", 0.2304, 0.8668, 0.2765], ["O", "2i", 0.3001, 0.6135, 0.7969], ["O", "2i", 0.3143, 0.5281, 0.4117], ["O", "2i", 0.4351, 0.2431, 0.0108], ["O", "2i", 0.4995, 0.8772, 0.6493]], "relaxed_in": "r²SCAN", "starting_structure": "a guess, made by putting other elements into another crystal's structure, and relaxing or resizing it with learned potentials"}, "values": {"band_gap_eV": 3.11, "gap_type": "direct", "valence_top_at": "zone-boundary point k = (0.5, 0, 0.5)", "conduction_bottom_at": "zone-boundary point k = (0.5, 0, 0.5)", "least_direct_gap_eV": 3.11, "band_gap_with_spin_orbit_eV": null, "sizes_of_the_largest_moments_within_atomic_spheres_μB": {"Pa": 0.84}}, "ground_state": {"method": "r²SCAN", "program": "dft", "energy_above_hull_meV_per_atom": 0, "band_gap_eV": 0.86, "band_gap_with_spin_orbit_eV": 0.72, "magnetic_order": "ferromagnetic", "kind_of_order_is_decided_in_this_method": false}, "notes_on_the_results": {"notes": ["Both edges belong to the majority spin.", "HSE06 with spin–orbit coupling isn't set up here for magnets. The change that the coupling makes in r²SCAN would leave a gap of 2.97 eV, but what it does to this partly filled shell there needn't hold in HSE06.", "The remaining notes are on the crystal's structure and ground state.", "The ground state's moments on protactinium are the spins alone, without the orbital moments that spin–orbit coupling brings. The real moments on protactinium, and their order, may be quite different, or they may vanish.", "The magnetic order is undecided, since the lowest states are too close to rank with confidence.", "The gap depends on the order: in r²SCAN and on the same k-points, another state, with opposed spins and no net moment, has a gap that is 0.10 eV wider."]}, "run_times": {"this_property": ["HSE06 single point with band energies, 2 runs (24 atoms, 36 k-points, bands at 7 k-points, spin-polarised): 10 to 27 min each on 16 vCPUs (Intel Xeon).", "PBEsol+U single point, 2 runs (24 atoms, 12 k-points, spin-polarised): 31 s to 1.9 min each on 4 vCPUs (Intel Xeon).", "PBEsol+U search for the lowest filling of the orbitals (24 atoms, 12 k-points, spin-polarised, light settings): 4.7 min on 4 vCPUs (Intel Xeon).", "Together these used 10 vCPU-hours."]}}